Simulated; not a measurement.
{"formula": "CsRbAu2", "space_group": "Amm2", "property": "Mössbauer parameters", "of": {"nucleus": "197Au"}, "method": {"name": "r²SCAN", "program": "dft", "known_error": "Those of linear gold(I) were 11 to 38% too small, and those of square-planar gold(III) up to 1.9 mm/s off, most of all where the measured one is near zero."}, "notes": ["Spin–orbit coupling is left out, which can move the gradients at and beside Au. In our tests it moved some heavy elements' by next to nothing, and Bi's in Bi₂Se₃ by over half.", "The line was fitted to shifts from −1.47 to +2.45 mm/s, so one outside that range may be further off.", "The remaining notes are on the crystal's structure and ground state.", "In an intermetallic compound, boride, carbide or silicide of a transition metal, the gap in r²SCAN can be too wide as well as too narrow."], "values": {"sites": {"Au1": {"isomer_shift_mm_per_s": null, "quadrupole_splitting_mm_per_s": 2.12, "Vzz_1e21_V_per_m2": 18.6, "asymmetry": 0.67, "Vzz_axis": "along b"}, "Au2": {"isomer_shift_mm_per_s": null, "quadrupole_splitting_mm_per_s": 2.12, "Vzz_1e21_V_per_m2": 19.2, "asymmetry": 0.49, "Vzz_axis": "along b"}}}, "structure": {"cell": {"a": 4.937, "b": 4.934, "c": 12.546}, "sites": [["Cs", "2a", 0, 0, 0], ["Rb", "2b", 0.5, 0, 0.2812], ["Au", "2a", 0, 0, 0.7072], ["Au", "2b", 0.5, 0, 0.5826]], "relaxed_in": "r²SCAN", "starting_structure": "a calculated one from the Alexandria database"}, "ground_state": {"method": "r²SCAN", "program": "dft", "energy_above_hull_meV_per_atom": 6, "magnetic_order": "none"}, "notes_on_the_results": {"notes": ["The parameters are for atoms at rest. Velocities are for the γ ray of 77.3 keV. The splitting has the sign of eQVzz, for the ground level's tabulated quadrupole moment Q of +547 mb (Stone, IAEA, INDC(NDS)-0833, 2021). A site's number counts its element's sites in the structure's order.", "At Au1 the isomer shift comes out as +6.82 mm/s.", "At Au2 the isomer shift comes out as +6.96 mm/s.", "By Löwdin's projections in the DFT code, Au1's d orbitals hold 9.86 electrons, and dxy + dx²−y² − (dxz + dyz)/2 − dz² is −0.01, with z along the axis of Vzz; Au2's d orbitals hold 9.84 electrons, and dxy + dx²−y² − (dxz + dyz)/2 − dz² is 0.00, with z along the axis of Vzz. These counts move charge from anions to cations, so they compare only between sites with like neighbours, and to about 0.03 electron. A positive imbalance makes Vzz more positive, but uneven p orbitals, which aren't counted, often outweigh it.", "The isomer shift is against a source in Pt, from the density at the nucleus by a straight line that is fitted to the measured shifts of 12 sites. It misses those by nearly a fifth of their range, so the shift isn't given as a value."]}, "run_times": {"this_property": ["r²SCAN single point with electric field gradients (4 atoms, 270 k-points): 26 s on 4 vCPUs (Intel Xeon).", "r²SCAN single point (4 atoms, 270 k-points): 26 s on 4 vCPUs (Intel Xeon).", "Together these used 3.5 vCPU-minutes."]}}